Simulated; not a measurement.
{"material": "amorphous Ta₉₅W₅ oxide", "family": "optical oxide films and glasses", "design": {"base": "Ta", "second": "W", "second_percent": 5, "third": null, "third_percent": 0, "fourth": null, "fourth_percent": 0}, "nominal_atomic_percent": {"O": 71.63, "Ta": 26.95, "W": 1.42}, "method": "One cell of this glass, which learned potentials quenched from the melt and DFT then relaxed. One cell's values scatter about the glass's. Springs kept the hot anions from pairing. So fast a quench leaves more disorder than a real glass has, and the composition may really crystallise or unmix. VASP then calculated the cells in r²SCAN+rVV10 at one k-point, without spin. A cell counts as relaxed if no force is over 0.15 eV/Å. A learned potential proposes how the ions follow a strain or a field, and directions in which it slides are pinned. That can leave one cell's modulus a fifth too high. The moduli are Voigt's averages, an upper bound. Neighbours are counted within 1.32 times the cation's usual distance to its three nearest anions, and their means are over the cations. The mean bond length averages each kind of bond's median. The formation energy is from the elements' crystals and molecules, whose runs had their own cutoff and k-meshes, with no correction. The electrons' responses are plain r²SCAN's. The spectrum is of independent electrons on a finer mesh, with the empty bands raised by HSE06's shift. Tauc's line is fitted where α is 30,000 to 200,000 per cm, and no gap is given where it ends well below the cells' lowest transitions. The index is at 633 nm, from ε∞ in a finite field, with that spectrum's dispersion.", "check_against_measurements": {"summary": "Against measurements on dense films and bulk glasses of oxides and oxynitrides, this method's mean error, and its root-mean-square error in a change, were: density 1% low and 5% (45 cases); Young's modulus 18% low and 21% (29 cases); index 1% high and 3% (34 cases); dielectric constant κ 3% low and 37% (76 cases); Tauc gap 13% low and 23% (31 cases, and 1 with no value). Over amorphous materials of all sorts, they were 1% high and 2% for 50 bond lengths, and 1% high and 13% for 53 coordination numbers. No formation energy or thermal conductivity was compared.", "properties": {"density": {"bar": "met", "least_change_taken_as_resolved": "12%"}, "Young's modulus": {"bar": "missed, with an error in a change of 21% (23% among films), against a bar of 11% and 64% for predicting no change", "least_change_taken_as_resolved": "26%"}, "refractive index": {"bar": "missed, with an error in a change of 4.1% among films, against a bar of 3.5% and 19% for predicting no change", "least_change_taken_as_resolved": "7%"}, "dielectric constant κ": {"bar": "missed, with an error in a change of 37% (45% among films), against a bar of 15% and 90% for predicting no change", "least_change_taken_as_resolved": "57%"}, "Tauc gap": {"bar": "missed, with an error in a change of 23%, against a bar of 9% and 39% for predicting no change", "least_change_taken_as_resolved": "26%"}, "mean bond length": {"bar": "missed, with an error in a change of 2.7% among films, against a bar of 2% and 22% for predicting no change", "least_change_taken_as_resolved": "4%"}, "mean coordination number": {"bar": "missed, with an error in a change of 13% (15% among films), against a bar of 10% and 69% for predicting no change", "least_change_taken_as_resolved": "17%"}}}, "atoms_in_the_cell": {"O": 71, "Ta": 26, "W": 2}, "density_g_per_cm3": 7.633, "youngs_modulus_gpa": 99.684, "mean_coordination": 5.643, "mean_bond_length_angstrom": 1.95, "formation_energy_ev_per_atom": -2.977, "bulk_modulus_gpa": 70.519, "shear_modulus_gpa": 39.419, "failures": [], "structure_from_the_learned_potential": {"cubic_cell_side_angstrom": 11.171, "positions_angstrom": {"O": [[8.916, 1.813, 7.337], [4.245, 8.029, 3.613], [9.565, 8.038, 0.495], [9.52, 7.856, 8.509], [11.114, 10.174, 5.232], [10.897, 3.194, 2.935], [4.558, 9.177, 9.163], [2.323, 6.529, 0.604], [1.951, 0.493, 7.531], [8.832, 6.387, 6.665], [1.656, 8.459, 2.764], [9.426, 5.536, 3.747], [3.211, 10.907, 1.755], [2.287, 4.611, 8.401], [2.428, 3.043, 6.175], [4.739, 8.258, 6.493], [7.987, 1.691, 9.777], [0.116, 5.016, 7.053], [8.804, 4.118, 8.403], [2.488, 6.789, 6.688], [5.985, 4.028, 1.22], [6.491, 1.654, 0.926], [0.215, 0.763, 10.031], [0.066, 10.672, 2.678], [1.474, 3.833, 10.938], [6.288, 10.899, 7.685], [0.037, 5.487, 1.836], [9.364, 0.943, 1.012], [2.078, 1.075, 4.033], [6.768, 1.273, 4.12], [5.774, 10.821, 10.627], [0.962, 1.603, 1.311], [1.973, 9.142, 7.928], [8.019, 10.152, 9.975], [0.175, 9.084, 9.918], [2.66, 5.977, 3.138], [7.023, 8.072, 3.344], [11.087, 7.428, 4.948], [6.455, 2.528, 6.585], [8.964, 6.096, 10.034], [5.875, 10.009, 4.928], [8.037, 5.631, 1.511], [6.905, 7.747, 0.528], [10.541, 10.694, 7.71], [8.138, 10.946, 5.932], [2.489, 3.428, 2.329], [8.281, 3.057, 2.573], [4.318, 0.874, 5.89], [3.923, 4.409, 10.71], [11.146, 3.046, 8.943], [6.69, 4.87, 7.633], [2.501, 10.65, 10.092], [0.93, 4.887, 4.827], [9.722, 1.032, 4.197], [9.909, 3.518, 0.391], [6.933, 7.864, 8.504], [4.882, 6.395, 1.498], [6.386, 5.64, 10.115], [0.508, 6.337, 9.915], [9.655, 8.565, 3.017], [3.365, 6.788, 9.259], [4.118, 4.793, 6.132], [5.787, 2.792, 9.364], [4.559, 1.994, 2.757], [9.426, 3.967, 5.729], [6.263, 6.357, 5.33], [3.912, 8.743, 0.71], [3.785, 1.591, 0.203], [0.062, 1.822, 6.249], [7.679, 10.244, 1.555], [6.092, 3.923, 4.114]], "Ta": [[2.787, 1.501, 2.304], [7.435, 2.825, 8.255], [6.43, 2.58, 2.826], [2.336, 5.443, 10.206], [3.149, 7.481, 2.013], [7.756, 0.472, 0.033], [2.496, 1.269, 5.939], [2.12, 4.984, 6.613], [10.321, 3.216, 7.223], [3.435, 8.072, 7.892], [1.308, 4.702, 2.962], [0.148, 2.574, 10.757], [0.878, 10.611, 8.865], [5.635, 8.116, 4.748], [6.413, 9.65, 9.03], [9.933, 0.303, 6.045], [9.51, 4.459, 2.112], [10.165, 5.779, 5.46], [5.885, 4.613, 5.88], [6.3, 0.437, 5.777], [10.508, 1.189, 2.516], [8.117, 8.522, 1.861], [0.114, 8.963, 3.775], [8.032, 6.284, 8.429], [5.019, 2.956, 11.041], [3.905, 10.481, 0.028]], "W": [[10.343, 7.556, 10.073], [6.407, 5.964, 0.665]]}}, "structure_relaxed_by_dft": {"cubic_cell_side_angstrom": 11.054, "positions_angstrom": {"O": [[8.845, 1.785, 7.184], [4.087, 7.72, 3.693], [9.571, 7.835, 0.562], [9.432, 7.496, 8.353], [10.965, 10.073, 5.231], [10.787, 3.166, 2.824], [4.519, 9.211, 9.161], [2.2, 6.648, 0.488], [1.933, 0.591, 7.752], [8.544, 6.273, 6.509], [1.64, 8.303, 2.778], [9.285, 5.547, 3.757], [3.661, 10.985, 1.729], [2.271, 4.546, 8.383], [2.259, 3.026, 6.16], [4.747, 8.19, 6.528], [8.028, 1.671, 9.596], [0.096, 4.998, 7.029], [8.749, 4.084, 8.279], [2.467, 6.772, 6.675], [6.241, 4.075, 0.933], [6.55, 1.604, 0.828], [0.23, 0.74, 10.082], [0.001, 10.542, 2.69], [1.399, 3.754, 0.051], [6.208, 10.963, 7.616], [0.031, 5.47, 1.899], [9.442, 1.16, 0.894], [2.194, 0.63, 4.17], [6.346, 1.279, 3.887], [5.962, 10.593, 10.564], [1.127, 1.5, 1.5], [1.972, 9.137, 7.803], [8.125, 10.051, 9.679], [0.111, 8.819, 9.758], [2.79, 5.634, 2.754], [6.852, 8.119, 3.283], [10.967, 7.418, 5.057], [6.418, 2.522, 6.372], [8.622, 6.032, 10.064], [5.574, 9.957, 4.863], [7.945, 5.905, 1.612], [6.85, 7.794, 0.37], [10.371, 10.559, 7.724], [7.939, 10.801, 5.79], [2.428, 3.085, 3.313], [8.198, 3.107, 2.591], [4.207, 0.96, 6.004], [3.835, 4.285, 10.697], [11.038, 3.018, 8.929], [6.602, 4.751, 7.483], [2.304, 10.197, 10.254], [0.973, 5.049, 4.799], [9.513, 1.048, 4.196], [9.677, 3.718, 0.319], [6.857, 7.858, 8.267], [4.871, 6.33, 1.291], [6.147, 5.789, 9.737], [0.395, 6.009, 9.836], [9.538, 8.349, 3.068], [3.315, 6.725, 9.224], [4.024, 4.727, 6.036], [5.844, 2.875, 9.295], [4.423, 2.432, 1.919], [9.457, 3.871, 5.599], [6.194, 6.284, 5.244], [4.027, 8.683, 0.888], [3.914, 1.277, 10.568], [0.108, 1.689, 6.196], [7.957, 10.129, 1.458], [5.868, 3.932, 3.913]], "Ta": [[2.723, 1.373, 2.493], [7.352, 2.804, 8.116], [6.366, 2.652, 2.611], [2.305, 5.327, 10.17], [3.118, 7.398, 1.955], [7.823, 0.42, 11.005], [2.35, 1.227, 6.055], [2.096, 4.969, 6.584], [10.269, 3.17, 7.126], [3.413, 8.026, 7.876], [1.315, 4.561, 3.034], [0.004, 2.58, 10.714], [0.838, 10.453, 8.902], [5.534, 8.028, 4.707], [6.438, 9.622, 8.875], [9.745, 0.237, 6.057], [9.358, 4.609, 2.039], [10.001, 5.802, 5.461], [5.785, 4.525, 5.721], [6.119, 0.484, 5.658], [10.359, 1.217, 2.576], [8.064, 8.327, 1.817], [0.1, 8.86, 3.769], [7.806, 6.198, 8.347], [4.926, 2.779, 10.948], [3.969, 10.326, 10.973]], "W": [[10.2, 7.296, 9.984], [6.369, 5.959, 0.444]]}}, "run_times": ["melt and quench on the learned potential PET-MAD-S 1.6 (with VASP's single points, to correct its pressure), 6 runs (99 to 102 atoms): 6,195 to 11,674 s each on 4 vCPUs (AMD EPYC, Intel Xeon).", "r²SCAN+rVV10 relaxation in VASP, 6 runs (99 to 102 atoms): 720 to 4,163 s each on 16 vCPUs (AMD EPYC, Intel Xeon).", "r²SCAN response to a field in VASP, 4 runs (99 to 102 atoms): 2,577 to 5,263 s each on 16 vCPUs (AMD EPYC).", "r²SCAN+rVV10 force constants in VASP, 4 runs (99 to 102 atoms): 669 to 727 s each on 16 vCPUs (AMD EPYC, Intel Xeon).", "r²SCAN+rVV10 elastic constants in VASP, 6 runs (99 to 102 atoms): 1,139 to 1,977 s each on 16 vCPUs (AMD EPYC, Intel Xeon).", "HSE06 levels in VASP, 4 runs (99 to 102 atoms): 262 to 434 s each on 16 vCPUs (AMD EPYC, Intel Xeon).", "r²SCAN optical spectrum in VASP, 4 runs (99 to 102 atoms): 647 to 1,040 s each on 16 vCPUs (AMD EPYC).", "r²SCAN response to a field in VASP (again, by damped steps, as the Born charges had missed their sum rule) (99 atoms): 6,047 s on 16 vCPUs (AMD EPYC)."]}